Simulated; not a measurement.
{"formula": "EuPo", "space_group": "Fm-3m", "property": "band gap", "method": {"name": "HSE06, without phonons or spin–orbit coupling", "program": "dft", "known_error": "In our tests on three rock-salt chalcogenides of divalent europium, HSE06's gap was 1 to 1.5 eV narrower than the measured one, and we have no test on its other compounds."}, "notes": ["The least direct gap is taken within one spin.", "Spin–orbit coupling, which is left out, may narrow or close this gap.", "In our tests on 27 insulators with polonium, it took 0.7 eV off the gap in the median, and up to 1.5.", "HSE06 with spin–orbit coupling isn't set up here for magnets.", "The remaining notes are on the crystal's structure and ground state.", "Nearly all the compounds of Po from which the hull is built are copies of like elements' compounds, so a missing competing phase is likelier than usual.", "r²SCAN puts Eu's filled 4f levels too high, which narrows the gap of a compound of divalent Eu or closes it, and its volume can be 5% too small."], "caution": "The crystal's structure or ground state is in some doubt; see the notes after the results.", "values": {"band_gap_eV": 0.85, "gap_type": "indirect", "valence_top_at": "Γ", "conduction_bottom_at": "X", "least_direct_gap_eV": 1.49, "least_direct_gap_at": "X", "band_gap_with_spin_orbit_eV": null}, "structure": {"cell": {"a": 6.67}, "sites": [["Eu", "4a", 0, 0, 0], ["Po", "4b", 0.5, 0.5, 0.5]], "relaxed_in": "r²SCAN+rVV10", "starting_structure": "a measured one from the Crystallography Open Database"}, "ground_state": {"method": "r²SCAN+rVV10", "program": "dft", "energy_above_hull_meV_per_atom": 0, "band_gap_eV": 0.0, "band_gap_with_spin_orbit_eV": 0.0, "magnetic_order": "ferromagnetic"}, "notes_on_the_results": {"notes": ["Both edges belong to the majority spin.", "The structure was relaxed as a metal's, since r²SCAN+rVV10 leaves it no gap.", "The remaining notes are on the crystal's structure and ground state.", "Spin–orbit coupling takes the ground state's density of states at the Fermi level from 0.13 to 0.35 per eV per atom.", "r²SCAN+rVV10 can choose the wrong magnetic order in a metal."]}, "run_times": {"this_property": ["HSE06 single point with band energies (2 atoms, 6×6×6 k-mesh, bands at 1 k-point, spin-polarised): 20 s on 16 vCPUs (AMD EPYC).", "PBEsol+U single point (2 atoms, 3×3×3 k-mesh, spin-polarised): 2 s on 4 vCPUs (AMD EPYC).", "HSE06 single point (2 atoms, 6×6×6 k-mesh, spin-polarised): 19 s on 16 vCPUs (AMD EPYC).", "Together these used 11 vCPU-minutes."]}}